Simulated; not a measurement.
{"formula": "Sn2GeS4", "space_group": "Cm", "property": "phonon spectrum", "method": {"name": "harmonic phonons by finite displacements in r²SCAN+rVV10", "program": "Our DFT code for the forces and phonopy 4.13 for the interpolation, with our own scripts for the force constants and sums", "known_error": "In our tests of r²SCAN, 11 of 136 crystals with a measured structure had an imaginary mode, and in 7 crystals whose lowest mode was at 20i to 73i cm⁻¹, VASP's lay within 9 cm⁻¹ of it."}, "notes": ["The force constants are from frozen waves at 6 distinct wavevectors, on a superlattice that is at least 11 Å across.", "The LO–TO splitting is from Born charges and ε∞ found by perturbation theory in our DFT code with r²SCAN.", "The optical frequencies at Γ are without the shift of the longitudinal modes.", "The zone's boundary is listed only where a wave doubles the cell.", "The dispersion's lines are in the reciprocal axes of the conventional cell, and run from Γ up to the wave that doubles the primitive cell. A point with * is interpolated, which is least sure for the lowest branches, and can make a real mode imaginary. At ζ = 0 the longitudinal modes have their shift for that direction.", "A negative frequency is an imaginary one.", "Wavevectors q are in the reciprocal axes of the conventional cell.", "The values leave out spin–orbit coupling."], "caution": "Some of these results are doubtful; see the notes after them.", "structure": {"cell": {"a": 9.268, "b": 7.533, "c": 6.166, "beta": 119.34}, "sites": [["Sn", "4b", 0, 0.2298, 0], ["Ge", "2a", 0.3647, 0, 0.4625], ["S", "2a", 0.3454, 0, 0.083], ["S", "2a", 0.6079, 0, 0.8245], ["S", "4b", 0.2518, 0.2545, 0.4674]], "relaxed_in": "r²SCAN+rVV10", "starting_structure": "a calculated one from the Alexandria database"}, "values": {"has_imaginary_modes": true, "most_imaginary_frequency_cm-1": -53, "most_imaginary_at": "q = (1, 0, 0)", "highest_frequency_cm-1": 421, "optical_frequencies_at_gamma_cm-1": [-5, 54, 76, 82, 86, 106, 121, 145, 157, 192, 210, 225, 231, 269, 334, 361, 377, 409], "highest_longitudinal_frequency_at_gamma_cm-1": 420, "frequencies_at_zone_boundary_cm-1": {"q = (1, 0, 0)": [-53, 28, 43, 53, 63, 76, 93, 105, 117, 124, 124, 157, 196, 213, 219, 258, 282, 342, 361, 386, 415], "q = (1, 0, 1/2)": [-38, 34, 37, 62, 71, 77, 79, 84, 114, 123, 145, 168, 197, 220, 232, 254, 272, 342, 370, 381, 412], "q = (0, 0, 1/2)": [-36, -12, 34, 35, 59, 76, 103, 106, 114, 116, 117, 152, 188, 210, 227, 227, 288, 342, 370, 384, 412], "q = (1/2, 1/2, 1/2)": [11, 42, 53, 62, 74, 77, 90, 95, 105, 125, 143, 183, 200, 218, 242, 251, 276, 338, 360, 377, 418], "q = (1/2, 1/2, 0)": [20, 31, 51, 60, 65, 75, 88, 103, 117, 127, 144, 177, 200, 218, 241, 250, 280, 337, 357, 377, 420]}, "dispersion_cm-1": {"(ζ, 0, 0)": {"ζ = 0": [-5, 0, 0, 0, 54, 82, 83, 105, 121, 136, 149, 162, 192, 225, 231, 265, 269, 344, 361, 383, 409], "ζ = 1/4*": [-26, 23, 27, 40, 53, 79, 83, 106, 118, 132, 150, 169, 189, 225, 234, 255, 266, 343, 362, 383, 410], "ζ = 1/2*": [-42, 40, 43, 49, 68, 69, 87, 109, 114, 128, 153, 177, 181, 222, 224, 246, 271, 342, 363, 384, 412], "ζ = 3/4*": [-50, 35, 48, 49, 62, 76, 99, 107, 113, 126, 141, 156, 192, 212, 221, 255, 278, 342, 362, 385, 414], "ζ = 1": [-53, 28, 43, 53, 63, 76, 93, 105, 117, 124, 124, 157, 196, 213, 219, 258, 282, 342, 361, 386, 415]}, "(0, ζ, 0)": {"ζ = 0": [0, 0, 0, 12, 55, 76, 83, 86, 106, 138, 145, 157, 194, 209, 225, 266, 277, 334, 361, 377, 420], "ζ = 1/4*": [-36, 10, 25, 35, 60, 79, 87, 99, 107, 137, 144, 160, 199, 213, 221, 269, 284, 334, 358, 377, 421], "ζ = 1/2*": [-44, 20, 32, 56, 68, 77, 95, 99, 114, 135, 147, 167, 197, 216, 221, 267, 294, 335, 355, 378, 421], "ζ = 3/4*": [-45, 18, 46, 57, 67, 74, 87, 107, 118, 125, 146, 157, 194, 217, 218, 261, 288, 339, 358, 382, 418], "ζ = 1": [-53, 28, 43, 53, 63, 76, 93, 105, 117, 124, 124, 157, 196, 213, 219, 258, 282, 342, 361, 386, 415]}, "(0, 0, ζ)": {"ζ = 0": [-5, 0, 0, 0, 54, 80, 82, 104, 121, 134, 145, 181, 192, 222, 231, 269, 281, 334, 372, 379, 409], "ζ = 1/8*": [-13, 5, 13, 39, 54, 79, 81, 105, 118, 132, 145, 183, 191, 223, 230, 256, 281, 336, 371, 380, 410], "ζ = 1/4*": [-21, 6, 24, 51, 69, 70, 83, 106, 112, 127, 148, 177, 185, 225, 226, 230, 283, 339, 370, 382, 411], "ζ = 3/8*": [-30, -10, 31, 40, 64, 76, 98, 108, 108, 121, 140, 151, 187, 213, 227, 227, 286, 341, 370, 383, 412], "ζ = 1/2": [-36, -12, 34, 35, 59, 76, 103, 106, 114, 116, 117, 152, 188, 210, 227, 227, 288, 342, 370, 384, 412]}}, "density_of_states": {"bin_width_cm-1": 25, "percent_of_modes": [3, 8, 10, 10, 11, 6, 3, 6, 7, 5, 4, 3, 0, 5, 5, 5, 5], "percent_imaginary": 4.0}, "mean_frequency_cm-1": null, "zero_point_energy_meV_per_atom": null, "vibrational_entropy_J_per_K_mol_atoms": null, "isochoric_heat_capacity_J_per_K_mol_atoms": null}, "ground_state": {"method": "r²SCAN+rVV10", "program": "our DFT code", "energy_above_hull_meV_per_atom": 85, "magnetic_order": "none"}, "notes_on_the_results": {"notes": ["There are imaginary modes at 4 of the 6 wavevectors that were calculated. The lowest calculated mode is 53i cm⁻¹ at the zone-boundary point q = (1, 0, 0). It has 75% of its kinetic energy on S and 21% on Sn. S moves furthest. So the crystal would distort at 0 K, unless zero-point motion prevents it. Heat can make such a structure stable, which harmonic phonons can't show.", "The sums over the modes don't count as values, since they need every mode to be real. With every imaginary mode, which is 4.0% of all, taken as a real one of the same size, the sums over the zone give a mean frequency of 176 cm⁻¹, a zero-point energy of 32.8 meV per atom, and at 298 K an entropy of 37.6 and a heat capacity of 23.0 J/(K·mol of atoms). The lowest gap in the spectrum runs from 299 to 334 cm⁻¹.", "The remaining notes are on the crystal's structure and ground state.", "Another structure of this formula, one built by analogy with a form of Sn₂SiS₄, in space group P2_1/c, lies 63 meV per atom below the crystal.", "At its size, the gap in r²SCAN+rVV10 is typically 20 to 40% too narrow, by our tests, and can be under half the real one."]}, "run_times": {"this_property": ["Our DFT code, r²SCAN+rVV10 single point (7 atoms, 288 k-points): 43 s on 4 vCPUs (Intel Xeon).", "Our DFT code, r²SCAN+rVV10 single point, 102 runs: from 7 s (7 atoms, 288 k-points) to 54 s (14 atoms, 144 k-points) on 16 vCPUs, summing to 30 min.", "Our DFT code, r²SCAN DFPT permittivity and Born charges with their ground state (7 atoms, 120 k-points, 392-point k-mesh for the density and further k-points of its own for the field's response): 3.1 min on 16 vCPUs (Intel Xeon).", "phonopy, phonon spectrum and thermal properties from given force constants (7 atoms): 2 s on 4 vCPUs (AMD EPYC).", "phonopy, phonon density of states from given force constants (7 atoms): 2 s on 4 vCPUs (AMD EPYC).", "phonopy, phonon dispersion from given force constants (7 atoms): 1 s on 4 vCPUs (AMD EPYC).", "Together these used 8.9 vCPU-hours."]}}